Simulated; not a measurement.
{"formula": "KGdS2", "space_group": "R-3m", "property": "Mössbauer parameters", "of": {"nucleus": "155Gd"}, "method": {"name": "r²SCAN+rVV10", "program": "dft", "known_error": "In our tests its isomer shifts missed 17 measured ones by 0.02 mm/s on average, of a range of 0.7."}, "notes": ["The parameters are for atoms at rest. Velocities are for the γ ray of 86.5 keV. The coupling is eQVzz, for the ground level's tabulated quadrupole moment Q of +1270 mb (Stone, IAEA, INDC(NDS)-0833, 2021).", "The isomer shift is against a source in SmPd₃, from the density at the nucleus by a straight line that is fitted to the measured shifts of 17 sites. Thirteen of those sites are in closely related silicides, and none is in an oxide. In our tests on three metals, Vzz was 0.4 to 1.6 times the measured one.", "Spin–orbit coupling is left out, which can move the gradients at and beside Gd. In our tests it moved some heavy elements' by next to nothing, and Bi's in Bi₂Se₃ by over half.", "The gradients are those of the magnetic state, whose order, uneven filling of the orbitals or slight distortion can give a site a gradient or an asymmetry that the structure's symmetry forbids.", "The remaining notes are on the crystal's structure and ground state.", "The gap in r²SCAN+rVV10 is typically 20 to 30% too narrow, by our tests.", "r²SCAN+rVV10 can choose the wrong magnetic order, or give one to a crystal that really has none."], "values": {"sites": {"Gd": {"isomer_shift_mm_per_s": 0.51, "quadrupole_coupling_mm_per_s": 2.01, "Vzz_1e21_V_per_m2": 4.58, "asymmetry": 0.01, "Vzz_axis": "along c"}}}, "structure": {"cell": {"a": 4.07, "c": 21.799}, "sites": [["K", "3a", 0, 0, 0], ["Gd", "3b", 0, 0, 0.5], ["S", "6c", 0, 0, 0.2353]], "relaxed_in": "r²SCAN+rVV10", "starting_structure": "a measured one from the Crystallography Open Database"}, "ground_state": {"method": "r²SCAN+rVV10", "program": "dft", "energy_above_hull_meV_per_atom": 0, "magnetic_order": "antiferromagnetic"}, "notes_on_the_results": {"notes": ["No hyperfine field is given, since in our tests at Eu and Gd its contact part was 3 to 8 times the whole measured field.", "The remaining notes are on the crystal's structure and ground state.", "An estimate puts this formula's other structure higher. It rests on a stored DFT result in the DFT code's r²SCAN, shifted by a fit to the scale of the DFT code's r²SCAN+rVV10. Only the shift depends on a structure that a learned potential relaxed."]}, "run_times": {"this_property": ["r²SCAN+rVV10 single point with electric field gradients (8 atoms, 200 k-points, spin-polarised): 16 s on 16 vCPUs (AMD EPYC)."]}}